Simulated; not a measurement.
{"formula": "PbO", "space_group": "P4/nmm", "property": "Bader charges", "method": {"name": "r²SCAN+rVV10, with Bader's analysis of the density", "program": "our DFT code", "known_error": "In our tests on over 100 crystals, our DFT code's and VASP's mean charges of an element differed by 0.01 e in the median, and by about 0.3 e at most, in perchlorates, where our DFT code's match a calculation with all the electrons."}, "notes": ["A Bader charge is not an oxidation state: in a salt it's usually smaller, and in an alloy it also counts how the atoms share the space.", "Our own script averages the atoms' charges, and gives any maximum of the density on a bond between two like atoms of a non-metal or metalloid to those atoms.", "The values leave out spin–orbit coupling.", "The remaining notes are on the crystal's structure and ground state.", "The gap in r²SCAN+rVV10 is typically 20 to 30% too narrow, by our tests."], "structure": {"origin_choice": 2, "cell": {"a": 3.978, "c": 5.012}, "sites": [["Pb", "2c", 0.25, 0.25, 0.2363], ["O", "2a", 0.75, 0.25, 0]], "relaxed_in": "r²SCAN+rVV10", "starting_structure": "a measured one from the Crystallography Open Database"}, "values": {"mean_charges_e": {"Pb": 1.22, "O": -1.22}, "mean_basin_volumes_Å3": {"Pb": 25.7, "O": 13.9}}, "ground_state": {"method": "r²SCAN+rVV10", "program": "our DFT code", "energy_above_hull_meV_per_atom": 0, "magnetic_order": "none"}, "run_times": {"this_property": ["Our DFT code, r²SCAN+rVV10 single point with Bader charges (4 atoms, 490 k-points): 4 s on 4 vCPUs (AMD EPYC)."]}}